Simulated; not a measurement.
{"formula": "CrSb2S6", "space_group": "C2/m", "property": "magnetic ground state among collinear orders", "method": {"name": "r²SCAN+rVV10", "program": "dft", "known_error": "On metals of V to Ni other than oxides and halides in our tests, it told rightly whether a magnet has a net moment or is an antiferromagnet in 82 of 96, made strong magnets' net moments 14% too large on average, and gave moments to 13 of 22 that have no magnetic order. Its competing phases and elements may have used any of our builds. Put on one zero, their energies agreed within 0.13 meV per atom in nine of ten, but about one magnetic run in fifty ended in another state."}, "notes": ["The moments are spins alone, and a site's is that within a sphere whose radius is about 0.4 of its atom's shortest bond.", "A label such as S1 counts that element's sites, in the structure's order.", "The values with spin–orbit coupling rest on a further run, with no atom moved and the spins started along c. All the others leave it out.", "Plain r²SCAN's moments in the antiferromagnetic metals that we tested were about right where the measured ones are large, but 1 to 2 μB too high where those are about 2 μB or less. Plain r²SCAN also gives moments, small or large, to many metals that have no magnetic order.", "Without a U, r²SCAN+rVV10 can turn an insulating sulfide or selenide with moments into a metal, as r²SCAN did GaV₄S₈ in our tests, though most such metals had no gap in HSE06 either."], "caution": "Some of these results are doubtful; see the notes after them.", "structure": {"cell": {"a": 15.557, "b": 3.601, "c": 7.197, "beta": 103.2}, "sites": [["Cr", "2a", 0, 0, 0], ["Sb", "4i", 0.3394, 0, 0.6729], ["S", "4i", 0.1587, 0, 0.074], ["S", "4i", 0.1653, 0, 0.5889], ["S", "4i", 0.5033, 0, 0.7743]], "relaxed_in": "r²SCAN+rVV10", "starting_structure": "a calculated one from the Alexandria database"}, "values": {"magnetic_order": "antiferromagnetic", "kind_of_order_is_decided_in_this_method": false, "net_moment_μB_per_formula_unit": 0.0, "site_moments_μB": {"Cr": [2.64, -2.64], "S1": [0.05, -0.05], "S3": [0.07, -0.07]}, "with_spin_orbit": {"sizes_of_spin_moments_μB": {"Cr": 2.64}}, "without_it_on_the_same_k_points": {"sizes_of_spin_moments_μB": {"Cr": 2.64}}, "list_of_orders": [{"order": "spins opposed in none of the Cr–Cr pairs at 3.60 Å, half at 7.20 Å and all at 7.98 Å", "energy_meV_per_magnetic_atom": -1.0}, {"order": "parallel spins", "energy_meV_per_magnetic_atom": 0}, {"order": "the ground state's order (spins opposed in none of the Cr–Cr pairs at 3.60 Å, none at 7.20 Å and all at 7.98 Å)", "energy_meV_per_magnetic_atom": 0.4}, {"order": "spins opposed in none of the Cr–Cr pairs at 3.60 Å, half at 7.20 Å and none at 7.98 Å", "energy_meV_per_magnetic_atom": 1.8}, {"order": "spins opposed in all of the Cr–Cr pairs at 3.60 Å, half at 7.20 Å and half at 7.98 Å", "energy_meV_per_magnetic_atom": 68}]}, "ground_state": {"method": "r²SCAN+rVV10", "program": "dft", "energy_above_hull_meV_per_atom": 57}, "notes_on_the_results": {"notes": ["By their coarse meshes of k-points, the list's energies can be several meV off.", "The magnetic order is undecided, since the lowest states are too close to rank with confidence. One of them has a net moment of 2.5 μB per formula unit, and the values are for another. Spins are parallel out to 7.20 Å, and opposed in all of the Cr–Cr pairs at 7.98 Å and in none at 8.05 Å. The spins form alternating (100) layers, 7.6 Å apart.", "This is the lowest state found from 14 collinear starts. The list's distances and energies, per Cr, are from rougher runs with fewer k-points, on the structure relaxed from parallel spins. With the two compared states relaxed and with the full k-points, this state lies 0.4 meV per Cr below parallel spins. The order that is lowest in the list ends 2.6 meV per Cr above this one. The list leaves out further states, from +8.1 up."]}}